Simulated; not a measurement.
{"formula": "NiPaU2S5", "space_group": "Cmc2_1", "property": "plasma frequency and Fermi velocity", "method": {"name": "r²SCAN", "program": "The DFT code and BoltzTraP2 26.3.1", "known_error": "In our tests on 28 metals, its plasma frequencies missed the measured ones by 13% in the median and were mostly too high, most of all in the magnets Fe and FeSn, at 1.7 and 2.6 times the measured."}, "notes": ["BoltzTraP2 interpolated the bands from 306 irreducible k-points. The sums over the Fermi surface are at 300 K, without spin–orbit coupling. The plasma frequency is Drude's, unscreened. All electrons are taken to have one mean free path λ, which isn't calculated. Correlations that make electrons heavier are left out.", "In reality an actinide's 5f bands are much changed by spin–orbit coupling and by correlation, which are left out, so these figures are only a rough guide wherever those bands reach the Fermi level.", "These are the figures of the magnetic order that is given, and can change much with that order.", "The remaining notes are on the crystal's structure and ground state.", "Few compounds of Pa have been made, so a missing competing phase is likelier than usual.", "A partly filled 5f shell has several states in r²SCAN, and a calculation can end in one that is up to 0.1 eV per atom above the lowest, with another gap and another ranking of the magnetic orders. In our tests, r²SCAN's volumes for metals with moments on uranium, plutonium or americium ran from 6% too small to 15% too large.", "The ground state's moments on protactinium and uranium are the spins alone, without the orbital moments that spin–orbit coupling brings. The real moments on protactinium and uranium, and their order, may be quite different, and in many such metals they vanish.", "DFT can miss strong correlation in the 5f bands of protactinium and uranium, so the real states at the Fermi level may be quite different.", "r²SCAN can give a metal moments that are too large, or that the real one lacks, and can choose the wrong order."], "caution": "Some of these results are doubtful; see the notes after them.", "values": {"plasma_frequency_eV": 0.99, "rms_fermi_velocity_1e5_m_per_s": 1.71, "resistivity_times_mean_free_path_1e-16_ohm_m2": 110, "lowest_plasma_frequency_eV": 0.43, "highest_plasma_frequency_eV": 1.3, "resistivity_times_mean_free_path_along_best_axis_1e-16_ohm_m2": 63.9, "resistivity_times_mean_free_path_along_worst_axis_1e-16_ohm_m2": 445, "spin_polarisation_of_current_percent": -49}, "structure": {"cell": {"a": 3.747, "b": 16.479, "c": 12.001}, "sites": [["Ni", "4a", 0, 0.0549, 0], ["Pa", "4a", 0, 0.3232, 0.388], ["U", "4a", 0, 0.3825, 0.7179], ["U", "4a", 0, 0.3917, 0.0635], ["S", "4a", 0, 0.0045, 0.6654], ["S", "4a", 0, 0.1575, 0.3933], ["S", "4a", 0, 0.1832, 0.0548], ["S", "4a", 0, 0.1958, 0.7205], ["S", "4a", 0, 0.4846, 0.4057]], "relaxed_in": "r²SCAN", "starting_structure": "a calculated one from the Alexandria database"}, "ground_state": {"method": "r²SCAN", "program": "dft", "energy_above_hull_meV_per_atom": 40, "magnetic_order": "ferromagnetic", "kind_of_order_is_decided_in_this_method": false}, "notes_on_the_results": {"notes": ["The plasma frequency is 1.30 eV along a, 1.04 along c and 0.43 along b, with a root mean square of 0.99.", "The resistivity times λ is 63.9 × 10⁻¹⁶ Ω m² along a, 106 along c and 445 along b, with a harmonic mean of 110.", "The mean plasma frequency is 0.50 eV for the majority spin and 0.85 eV for the minority spin, which add in squares. In these sums the two spins have 0.22 and 0.04 states per eV and atom, with root-mean-square velocities of 0.95 and 3.59 × 10⁵ m/s. With one relaxation time, the current's spin polarisation is 49%, in favour of the minority spin.", "In this method it has few carriers, whose number rests on a slight overlap of the bands, so these figures are only rough.", "The remaining notes are on the crystal's structure and ground state.", "The magnetic order is undecided, since the lowest states are too close to rank with confidence.", "Spin–orbit coupling takes the ground state's density of states at the Fermi level from 0.28 to 0.39 per eV per atom."]}, "run_times": {"this_property": ["r²SCAN single point with band energies, 5 runs (18 atoms, 240 k-points, spin-polarised): from 6.5 min (bands at 320 k-points) to 14 min (bands at 306 k-points) on 16 vCPUs, summing to 59 min.", "BoltzTraP2, band interpolation and Boltzmann transport, 3 runs (18 atoms, 26 bands): from 4 s (133 irreducible k-points) to 6 s (306 irreducible k-points) on 4 vCPUs (AMD EPYC), summing to 16 s.", "Together these used 16 vCPU-hours."]}}